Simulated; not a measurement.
{"formula": "SnV3Cl8", "space_group": "R-3m", "property": "band gap", "method": {"name": "HSE06, without phonons or spin–orbit coupling, but for the values that name the coupling", "program": "dft", "known_error": "In our tests on 44 magnetic insulators of 3d metals, HSE06 missed the measured gap, mostly an edge of absorption, by 0.7 eV on average, and was usually too wide."}, "notes": ["Whether the gap is direct is judged in the zone of the magnetic cell, which is twice as large as the crystal's primitive cell and folds its bands.", "Excitations within a partly filled d shell can absorb light far below this gap.", "That is with the moments along c, and is only an estimate, since a magnet's band edges may be other states in the two methods.", "The remaining notes are on the crystal's structure and ground state.", "r²SCAN+U+rVV10 can choose the wrong magnetic order, or give one to a crystal that really has none."], "caution": "The crystal's structure or ground state is in some doubt; see the notes after the results.", "structure": {"cell": {"a": 7.57, "c": 17.328}, "sites": [["Sn", "3a", 0, 0, 0], ["V", "9e", 0.5, 0, 0], ["Cl", "6c", 0, 0, 0.2562], ["Cl", "18h", 0.1502, 0.8498, 0.5858]], "relaxed_in": "r²SCAN+U+rVV10 (U = 1 eV on V)", "starting_structure": "a calculated one from the Alexandria database"}, "values": {"band_gap_eV": 3.38, "gap_type": "direct", "least_direct_gap_eV": 3.38, "band_gap_with_spin_orbit_eV": 3.32, "sizes_of_the_largest_moments_within_atomic_spheres_μB": {"V": 2.53}}, "ground_state": {"method": "r²SCAN+U+rVV10", "program": "dft", "energy_above_hull_meV_per_atom": 64, "band_gap_eV": 2.67, "band_gap_with_spin_orbit_eV": 2.62, "magnetic_order": "antiferromagnetic", "kind_of_order_is_decided_in_this_method": false}, "notes_on_the_results": {"notes": ["The gap with spin–orbit coupling is HSE06's, less the 0.06 eV that the coupling takes from the gap in r²SCAN+U+rVV10 on this structure.", "The remaining notes are on the crystal's structure and ground state.", "The crystal's relaxation began in space group C2/m with 12 atoms in the primitive cell, and ended within 0.03 Å of the higher symmetry of space group R-3m.", "The magnetic order is undecided, since the lowest states are too close to rank with confidence.", "The gap depends on the order: in r²SCAN+U+rVV10 and on the same k-points, another state, with a net moment of 9.0 μB per formula unit, has a gap that is 0.24 eV narrower."]}, "run_times": {"this_property": ["HSE06 single point with band energies (24 atoms, 16 k-points, bands at 3 k-points, spin-polarised): 35 s on 16 vCPUs (AMD EPYC)."]}}